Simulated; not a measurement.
{"formula": "Rb6SnCl8", "space_group": "R-3", "property": "Mössbauer parameters", "of": {"nucleus": "119Sn"}, "method": {"name": "r²SCAN+rVV10", "program": "dft", "known_error": "In our tests its isomer shifts missed 27 measured ones by 0.12 mm/s on average, and its splittings were typically a quarter off, and too large for tin(II)."}, "notes": ["The parameters are for atoms at rest. Velocities are for the γ ray of 23.87 keV. The splitting has the sign of eQVzz, for the excited level's tabulated quadrupole moment Q of −132 mb (Stone, IAEA, INDC(NDS)-0833, 2021).", "The isomer shift is against CaSnO₃ or SnO₂, from the density at the nucleus by a straight line that is fitted to the measured shifts of 27 sites. How well it ranks similar crystals hasn't been tested.", "Spin–orbit coupling is left out, which can move the gradients at and beside Sn. In our tests it moved some heavy elements' by next to nothing, and Bi's in Bi₂Se₃ by over half.", "The remaining notes are on the crystal's structure and ground state.", "The gap of a halide in r²SCAN+rVV10 is typically 25 to 35% too narrow, by our tests.", "With spin–orbit coupling a gap in r²SCAN+rVV10 is usually too narrow, so it needn't be nearer the real one than the gap without."], "values": {"sites": {"Sn": {"isomer_shift_mm_per_s": 4.35, "quadrupole_splitting_mm_per_s": -0.07, "Vzz_1e21_V_per_m2": 0.79, "asymmetry": 0, "Vzz_axis": "along c"}}}, "structure": {"cell": {"a": 9.484, "c": 19.081}, "sites": [["Rb", "18f", 0.0161, 0.4047, 0.9197], ["Sn", "3a", 0, 0, 0], ["Cl", "6c", 0, 0, 0.3421], ["Cl", "18f", 0.0085, 0.2518, 0.0846]], "relaxed_in": "r²SCAN+rVV10", "starting_structure": "a calculated one from the Alexandria database"}, "ground_state": {"method": "r²SCAN+rVV10", "program": "dft", "energy_above_hull_meV_per_atom": 35, "magnetic_order": "none"}, "notes_on_the_results": {"notes": ["By Löwdin's projections, Sn's valence shell holds 1.93 s and 1.36 p electrons, of which the p orbital along the axis of Vzz holds 0.44 electrons, and the two across it 0.46 each on average. These counts move charge from anions to cations, so they compare only between sites with like neighbours, and to about 0.03 electron. In our tests an imbalance of under 0.2 electron followed the gradient poorly. In a few test crystals an s electron was worth about +3.6 mm/s of shift, and a p electron −0.4."]}, "run_times": {"this_property": ["r²SCAN+rVV10 single point with electric field gradients (15 atoms, 80 k-points): 12 s on 16 vCPUs (Intel Xeon).", "r²SCAN+rVV10 single point (15 atoms, 80 k-points): 9 s on 16 vCPUs (Intel Xeon).", "Together these used 5.6 vCPU-minutes."]}}